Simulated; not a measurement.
{"material": "amorphous Y₀.₇Al₀.₃O₁.₀₉N₀.₂₇ on monolayer WS₂", "family": "amorphous insulators on monolayer channels", "design": {"channel": "WS2", "host": "Y", "guest": "Al", "share": 0.3, "nitrogen": 0.2}, "what": "one periodic stack of amorphous Y₀.₇Al₀.₃O₁.₀₉N₀.₂₇ and monolayer WS₂, with two interfaces", "formula": "Al15W12Y35H8N14O58S24", "method": "A stack is periodic, with one perfect trigonal prismatic sheet of 12 formula units between the two faces of a film of the insulator. The film was melted and quenched alone by the learned potential PET-MAD, with every mass set to 25 u, and four hydrogens on each face, which extra anions balance (two H₂O in an oxide). Restraints kept it within 21 Å, the anions apart, and each hydrogen on an anion near its face. That potential, with D3's dispersion, laid the sheet on the film and set the stack's height. Then r²SCAN+rVV10 relaxed its atoms for up to about eight steps at Γ, and r²SCAN at one other k-point lined up the sheet and the film's middle by the potentials at their atoms. The insulator's edges are medians over 6 cells of the glass alone, which PET-MAD quenched and r²SCAN relaxed. They are from PBE0 with 1/ε∞ of exact exchange, in one snapshot of PET-MAD's zero-point and 300 K vibrations. The sheet is cut from the 2H crystal, as r²SCAN+rVV10 relaxes that. Its edges are the free sheet's in HSE06, each moved as spin–orbit coupling moves r²SCAN's. The code is our DFT code, but for the crystal, the spin–orbit shifts and the glass's ε∞, which are VASP's.", "check_against_measurements": {"summary": "This method failed its check, against 20 barriers for holes by photoemission on MoS₂ and WS₂ of one or more layers. A change of insulator was 1.31 eV off (root mean square), where 0.5 was allowed and predicting no change gives 1.28. The values were 1.0 eV off, and the worst, one each of TiO₂ and ZnO, 2.5 eV. Three changes of channel on silica were 0.95 eV off, against 0.57. Six conduction edges by internal photoemission were from 0.4 eV too low to 1.4 eV too high. These figures are from before hydrogen was tethered to the anions in the melt. The channel's gap, which the barrier for electrons subtracts, is unchecked, as are the density, the permittivity and the bonds.", "properties": {}}, "caveats": ["The barriers rest on the dipoles of the film's faces, which the potential and the assumed amount of hydrogen set, and the standard errors leave that out. The potential feels no long-range field, and nothing keeps a film unpolarised. So a stack's barriers are for the film's middle, between faces whose own can differ by 2 eV. An insulator that is grown on a sheet may meet it quite differently, and its screening of the sheet's gap isn't included.", "A stack has a gap if r²SCAN gives it over 0.3 eV at its one k-point. The others are averaged in, and the mean is unsound if they are the majority.", "By our own rule, a cell is partly crystallised if its cations' strongest Bragg peak is over half a perfect crystal's. Glassy ones have 0.15 to 0.4 of it, and some lie between.", "The hybrid's gaps of these glasses can miss those of real films by about 2 eV either way. Silica's is 9.9 eV against a measured 8.9 (Afanas'ev and Stesmans, 2000).", "The quick quench leaves defects in some films, such as molecules of water, or silicon with under four anions."], "against_photoemission": "This very pair wasn't compared. In the check's Y₂O₃ on monolayer WS₂, the barrier for holes is 1.40 eV below one group's measured value. Nitrogen moves the valence edge, and this design may miss by another amount.", "this_stack": {"electron_barrier_ev": 2.503, "hole_barrier_ev": -0.13, "r2scan_gap_at_one_k_point_ev": 1.182}, "mean_of_all_stacks": {"electron_barrier_ev": 2.818, "hole_barrier_ev": -0.444, "percent_with_a_gap": 75.0}, "partly_crystallised": false, "strongest_bragg_peak_of_the_cations": 0.332, "closest_pair_across_without_hydrogen": {"atoms": "S–O", "angstrom": 2.87}, "hydrogens_on_no_anion": 0, "oxygens_with_two_or_more_hydrogens": 0, "quench_ps": 13.8, "structure_from_learned_potential": {"lattice_angstrom": [[10.97, 0.0, 0.0], [-5.485, 9.5, 0.0], [0.0, 0.0, 26.273]], "sites_fractional": [["W", 0.1586, 0.6493, 0.0526], ["S", 0.8256, 0.3154, 0.9924], ["S", 0.8265, 0.3162, 0.111], ["W", 0.3272, 0.9829, 0.0513], ["S", 0.9935, 0.6497, 0.9927], ["S", 0.9918, 0.6495, 0.1116], ["W", 0.1593, 0.1488, 0.0503], ["S", 0.8254, 0.8152, 0.9921], ["S", 0.8258, 0.8162, 0.1111], ["W", 0.3268, 0.4836, 0.052], ["S", 0.9926, 0.1497, 0.9912], ["S", 0.9938, 0.1494, 0.1099], ["W", 0.4933, 0.8158, 0.0525], ["S", 0.1601, 0.4839, 0.9928], ["S", 0.1594, 0.4829, 0.111], ["W", 0.4947, 0.3158, 0.0511], ["S", 0.1598, 0.9813, 0.9916], ["S", 0.1594, 0.9827, 0.1093], ["W", 0.6597, 0.6494, 0.0518], ["S", 0.3277, 0.318, 0.9922], ["S", 0.3268, 0.3139, 0.1092], ["W", 0.8259, 0.9822, 0.0513], ["S", 0.4929, 0.6497, 0.9926], ["S", 0.493, 0.6484, 0.1115], ["W", 0.6592, 0.1486, 0.0517], ["S", 0.3247, 0.8133, 0.9939], ["S", 0.3262, 0.8171, 0.1118], ["W", 0.8269, 0.4828, 0.0516], ["S", 0.4935, 0.1491, 0.9913], ["S", 0.4928, 0.1498, 0.1109], ["W", 0.9917, 0.8154, 0.0515], ["S", 0.661, 0.4835, 0.992], ["S", 0.6608, 0.4828, 0.1106], ["W", 0.9928, 0.3161, 0.0514], ["S", 0.6586, 0.9818, 0.9924], ["S", 0.6604, 0.9832, 0.1113], ["O", 0.107, 0.0421, 0.5744], ["O", 0.3918, 0.7226, 0.7276], ["Y", 0.8364, 0.8285, 0.7695], ["O", 0.991, 0.2956, 0.3321], ["N", 0.3486, 0.9559, 0.2801], ["O", 0.4652, 0.552, 0.3754], ["N", 0.9185, 0.1496, 0.6138], ["Al", 0.7243, 0.3972, 0.7519], ["Al", 0.1668, 0.8474, 0.8204], ["O", 0.8011, 0.5953, 0.6212], ["Y", 0.1786, 0.0222, 0.3006], ["O", 0.9719, 0.2579, 0.5042], ["O", 0.2118, 0.7187, 0.8124], ["O", 0.166, 0.103, 0.474], ["Y", 0.0397, 0.3881, 0.4211], ["O", 0.6127, 0.8829, 0.4548], ["Al", 0.9466, 0.6235, 0.7679], ["Al", 0.9803, 0.3024, 0.5705], ["O", 0.5971, 0.1908, 0.4781], ["O", 0.5483, 0.5682, 0.6761], ["O", 0.1646, 0.6059, 0.3841], ["Y", 0.4806, 0.1477, 0.8455], ["O", 0.1801, 0.3215, 0.204], ["O", 0.4925, 0.4114, 0.2067], ["Y", 0.5405, 0.805, 0.5346], ["O", 0.547, 0.2136, 0.595], ["O", 0.7302, 0.5113, 0.5163], ["O", 0.6679, 0.8512, 0.8049], ["Y", 0.2201, 0.7246, 0.3085], ["Al", 0.2523, 0.8541, 0.5052], ["Y", 0.9461, 0.1351, 0.695], ["Y", 0.1589, 0.3971, 0.2794], ["O", 0.5012, 0.1574, 0.3624], ["Y", 0.8725, 0.9352, 0.5945], ["Al", 0.5002, 0.0204, 0.3243], ["Al", 0.4402, 0.4906, 0.4393], ["O", 0.976, 0.8883, 0.4105], ["O", 0.7248, 0.3193, 0.6907], ["O", 0.7228, 0.8306, 0.3601], ["Y", 0.9192, 0.5001, 0.6604], ["Y", 0.2592, 0.7669, 0.6733], ["Y", 0.4648, 0.3393, 0.3452], ["Al", 0.5344, 0.1174, 0.5391], ["O", 0.3454, 0.9891, 0.6683], ["O", 0.2598, 0.4264, 0.4522], ["O", 0.2736, 0.3935, 0.7836], ["Y", 0.4453, 0.3986, 0.7385], ["Y", 0.7181, 0.1663, 0.6232], ["O", 0.3766, 0.3553, 0.5769], ["Y", 0.1535, 0.2021, 0.8255], ["N", 0.4355, 0.9243, 0.8831], ["O", 0.8754, 0.3762, 0.589], ["Y", 0.4429, 0.8004, 0.809], ["O", 0.2997, 0.2939, 0.287], ["O", 0.9639, 0.0579, 0.776], ["O", 0.8076, 0.2922, 0.4031], ["Y", 0.2043, 0.2962, 0.5194], ["Y", 0.756, 0.1093, 0.471], ["O", 0.9898, 0.7723, 0.8056], ["O", 0.9643, 0.4911, 0.8924], ["O", 0.4489, 0.8455, 0.3488], ["O", 0.0719, 0.6487, 0.7195], ["O", 0.9596, 0.5163, 0.4649], ["Y", 0.8524, 0.0569, 0.3366], ["Y", 0.5992, 0.5291, 0.5689], ["O", 0.5433, 0.6121, 0.4882], ["Al", 0.7442, 0.6518, 0.6754], ["O", 0.0001, 0.2884, 0.8285], ["Y", 0.5252, 0.7063, 0.3149], ["N", 0.8911, 0.4429, 0.7866], ["Al", 0.8855, 0.3578, 0.8482], ["O", 0.6711, 0.6788, 0.264], ["Y", 0.1237, 0.4815, 0.7701], ["Y", 0.3795, 0.1107, 0.4369], ["O", 0.6489, 0.7498, 0.5927], ["Y", 0.3713, 0.7478, 0.4261], ["O", 0.2463, 0.0253, 0.8211], ["Al", 0.0549, 0.9533, 0.5135], ["O", 0.0655, 0.7874, 0.328], ["N", 0.7085, 0.0546, 0.7041], ["Y", 0.5826, 0.7976, 0.6738], ["O", 0.1104, 0.6513, 0.6089], ["N", 0.3131, 0.7284, 0.5176], ["Y", 0.9406, 0.5867, 0.5414], ["Y", 0.3214, 0.1372, 0.6124], ["O", 0.3497, 0.029, 0.5312], ["Y", 0.7964, 0.3262, 0.3205], ["O", 0.2307, 0.1335, 0.3755], ["Y", 0.0472, 0.7273, 0.4193], ["O", 0.9514, 0.1262, 0.4131], ["O", 0.3725, 0.6839, 0.6227], ["N", 0.8158, 0.8466, 0.6841], ["N", 0.2836, 0.8823, 0.4347], ["Al", 0.3217, 0.2879, 0.2196], ["Al", 0.6243, 0.5075, 0.2486], ["Al", 0.0779, 0.0709, 0.4143], ["O", 0.0847, 0.384, 0.6956], ["O", 0.8722, 0.9098, 0.5108], ["Y", 0.7568, 0.0798, 0.7965], ["N", 0.1664, 0.4311, 0.5755], ["O", 0.3195, 0.6076, 0.2791], ["O", 0.6821, 0.097, 0.3062], ["O", 0.9619, 0.9705, 0.2971], ["Y", 0.7225, 0.4147, 0.4441], ["N", 0.0641, 0.796, 0.5079], ["O", 0.3492, 0.2553, 0.8735], ["O", 0.2457, 0.104, 0.2164], ["O", 0.0126, 0.501, 0.2706], ["Y", 0.5267, 0.1127, 0.718], ["Y", 0.2831, 0.4371, 0.6434], ["Al", 0.2351, 0.62, 0.5732], ["O", 0.3045, 0.2638, 0.6795], ["O", 0.717, 0.2073, 0.8532], ["O", 0.5191, 0.0108, 0.7876], ["N", 0.6412, 0.0339, 0.5516], ["Y", 0.845, 0.7378, 0.3254], ["N", 0.5418, 0.2829, 0.7713], ["N", 0.7806, 0.5877, 0.7354], ["N", 0.6756, 0.4406, 0.3015], ["Y", 0.7532, 0.7815, 0.4411], ["O", 0.4861, 0.3579, 0.432], ["O", 0.798, 0.6176, 0.4021], ["H", 0.2186, 0.0502, 0.1853], ["H", 0.3725, 0.9876, 0.2432], ["H", 0.9917, 0.53, 0.2388], ["H", 0.1127, 0.2647, 0.1782], ["H", 0.0127, 0.4817, 0.9211], ["H", 0.5212, 0.96, 0.9066], ["H", 0.3545, 0.8662, 0.9075], ["H", 0.3838, 0.3284, 0.899]]}, "structure_after_r2scan": {"lattice_angstrom": [[10.97, 0.0, 0.0], [-5.485, 9.5, 0.0], [0.0, 0.0, 26.273]], "sites_fractional": [["W", 0.1462, 0.6319, 0.0497], ["S", 0.8131, 0.2972, 0.9897], ["S", 0.8147, 0.2993, 0.1091], ["W", 0.3148, 0.9659, 0.0491], ["S", 0.981, 0.6335, 0.9897], ["S", 0.9796, 0.6317, 0.1094], ["W", 0.148, 0.1323, 0.0486], ["S", 0.8142, 0.799, 0.9895], ["S", 0.8137, 0.7982, 0.1092], ["W", 0.3145, 0.4663, 0.0496], ["S", 0.9804, 0.132, 0.9892], ["S", 0.9816, 0.1323, 0.1086], ["W", 0.4811, 0.7983, 0.0499], ["S", 0.1478, 0.466, 0.9897], ["S", 0.1469, 0.4661, 0.1089], ["W", 0.4824, 0.2994, 0.0488], ["S", 0.1476, 0.9649, 0.989], ["S", 0.1474, 0.9652, 0.1081], ["W", 0.6476, 0.632, 0.0492], ["S", 0.3149, 0.3005, 0.9896], ["S", 0.3159, 0.2982, 0.1077], ["W", 0.8141, 0.9652, 0.0495], ["S", 0.4808, 0.6324, 0.9897], ["S", 0.4814, 0.6315, 0.1097], ["W", 0.6477, 0.1319, 0.0497], ["S", 0.3129, 0.7968, 0.9909], ["S", 0.314, 0.7993, 0.1094], ["W", 0.8148, 0.4655, 0.0487], ["S", 0.4819, 0.1324, 0.9892], ["S", 0.4809, 0.1328, 0.1091], ["W", 0.9804, 0.7985, 0.0493], ["S", 0.6486, 0.4661, 0.9888], ["S", 0.6491, 0.4656, 0.1084], ["W", 0.9807, 0.2991, 0.049], ["S", 0.6477, 0.965, 0.9901], ["S", 0.6478, 0.9653, 0.1096], ["O", 0.1099, 0.0477, 0.5753], ["O", 0.3861, 0.7167, 0.7285], ["Y", 0.8427, 0.8343, 0.7691], ["O", 0.9899, 0.2979, 0.333], ["N", 0.3495, 0.9612, 0.2817], ["O", 0.4671, 0.5546, 0.3763], ["N", 0.9239, 0.1553, 0.6144], ["Al", 0.7311, 0.4016, 0.7526], ["Al", 0.1718, 0.8525, 0.8199], ["O", 0.8054, 0.6001, 0.622], ["Y", 0.1762, 0.0226, 0.3028], ["O", 0.9771, 0.2652, 0.5055], ["O", 0.2145, 0.721, 0.8173], ["O", 0.1681, 0.1066, 0.4748], ["Y", 0.041, 0.3925, 0.4228], ["O", 0.6157, 0.888, 0.456], ["Al", 0.9499, 0.6281, 0.7684], ["Al", 0.9867, 0.3092, 0.5715], ["O", 0.5988, 0.1959, 0.4808], ["O", 0.5539, 0.5744, 0.6758], ["O", 0.1645, 0.6094, 0.3853], ["Y", 0.4862, 0.153, 0.8429], ["O", 0.1817, 0.3251, 0.2035], ["O", 0.4931, 0.4123, 0.2063], ["Y", 0.5417, 0.8093, 0.5358], ["O", 0.5475, 0.2127, 0.5983], ["O", 0.7338, 0.5195, 0.517], ["O", 0.6672, 0.851, 0.8012], ["Y", 0.221, 0.728, 0.3105], ["Al", 0.2531, 0.858, 0.5061], ["Y", 0.9537, 0.1444, 0.6948], ["Y", 0.1563, 0.3999, 0.2807], ["O", 0.503, 0.1601, 0.3652], ["Y", 0.876, 0.9395, 0.5955], ["Al", 0.5002, 0.0231, 0.3267], ["Al", 0.4421, 0.4952, 0.4404], ["O", 0.9767, 0.8927, 0.4097], ["O", 0.7331, 0.3248, 0.6916], ["O", 0.7217, 0.833, 0.3617], ["Y", 0.926, 0.5053, 0.6608], ["Y", 0.2622, 0.7728, 0.6738], ["Y", 0.4616, 0.3389, 0.3478], ["Al", 0.5352, 0.1193, 0.5414], ["O", 0.3431, 0.993, 0.6693], ["O", 0.2617, 0.4309, 0.4528], ["O", 0.2837, 0.4045, 0.7819], ["Y", 0.4575, 0.4105, 0.7385], ["Y", 0.724, 0.1715, 0.6238], ["O", 0.3803, 0.3602, 0.578], ["Y", 0.1614, 0.213, 0.8227], ["N", 0.4535, 0.9326, 0.8828], ["O", 0.881, 0.3818, 0.5896], ["Y", 0.4446, 0.8021, 0.808], ["O", 0.2996, 0.2998, 0.2883], ["O", 0.9648, 0.0649, 0.7762], ["O", 0.8076, 0.2925, 0.4051], ["Y", 0.2081, 0.3013, 0.5202], ["Y", 0.7592, 0.1138, 0.4729], ["O", 0.9956, 0.778, 0.8057], ["O", 0.9472, 0.4664, 0.9009], ["O", 0.4482, 0.8476, 0.3501], ["O", 0.0776, 0.6556, 0.7209], ["O", 0.9601, 0.5201, 0.4653], ["Y", 0.8513, 0.059, 0.3392], ["Y", 0.603, 0.5357, 0.57], ["O", 0.5447, 0.6169, 0.4892], ["Al", 0.7497, 0.6575, 0.6759], ["O", 0.0202, 0.3062, 0.8296], ["Y", 0.5251, 0.7097, 0.3164], ["N", 0.8985, 0.4493, 0.7875], ["Al", 0.892, 0.3577, 0.8474], ["O", 0.669, 0.6784, 0.2653], ["Y", 0.1339, 0.4926, 0.7691], ["Y", 0.3814, 0.1146, 0.4395], ["O", 0.6523, 0.7559, 0.5936], ["Y", 0.3718, 0.7504, 0.4279], ["O", 0.2522, 0.0298, 0.8227], ["Al", 0.0574, 0.9589, 0.5147], ["O", 0.0646, 0.7898, 0.3283], ["N", 0.7088, 0.0569, 0.7031], ["Y", 0.5865, 0.8027, 0.6746], ["O", 0.1144, 0.6564, 0.61], ["N", 0.3139, 0.7324, 0.5184], ["Y", 0.9436, 0.5909, 0.542], ["Y", 0.3227, 0.1417, 0.6131], ["O", 0.3509, 0.0324, 0.5329], ["Y", 0.7937, 0.326, 0.3226], ["O", 0.2321, 0.1381, 0.3762], ["Y", 0.048, 0.7307, 0.4205], ["O", 0.9542, 0.131, 0.4147], ["O", 0.3783, 0.6916, 0.6231], ["N", 0.8209, 0.852, 0.6845], ["N", 0.2849, 0.8863, 0.4357], ["Al", 0.3227, 0.2919, 0.222], ["Al", 0.6205, 0.5063, 0.2509], ["Al", 0.0798, 0.0749, 0.4154], ["O", 0.0868, 0.3887, 0.6957], ["O", 0.8758, 0.9177, 0.5114], ["Y", 0.7532, 0.078, 0.7923], ["N", 0.1725, 0.4379, 0.5767], ["O", 0.3181, 0.6096, 0.2805], ["O", 0.6813, 0.098, 0.308], ["O", 0.9613, 0.9751, 0.2986], ["Y", 0.7236, 0.4182, 0.4455], ["N", 0.065, 0.8007, 0.5089], ["O", 0.3609, 0.2696, 0.8704], ["O", 0.242, 0.1076, 0.2171], ["O", 0.0095, 0.502, 0.2722], ["Y", 0.5281, 0.1208, 0.7157], ["Y", 0.2907, 0.4445, 0.6442], ["Al", 0.2391, 0.626, 0.5744], ["O", 0.3125, 0.2709, 0.681], ["O", 0.7229, 0.2071, 0.8508], ["O", 0.516, 0.0111, 0.7847], ["N", 0.6431, 0.0368, 0.5532], ["Y", 0.8438, 0.7407, 0.3274], ["N", 0.5479, 0.2885, 0.7711], ["N", 0.7835, 0.5913, 0.7362], ["N", 0.67, 0.4359, 0.3027], ["Y", 0.7553, 0.7859, 0.4429], ["O", 0.4865, 0.3615, 0.4341], ["O", 0.7989, 0.6213, 0.4033], ["H", 0.2461, 0.0535, 0.1892], ["H", 0.378, 0.9952, 0.2453], ["H", 0.9849, 0.5358, 0.2422], ["H", 0.108, 0.2511, 0.1836], ["H", 0.0462, 0.5347, 0.9017], ["H", 0.5463, 0.9777, 0.9024], ["H", 0.3795, 0.8758, 0.9094], ["H", 0.4098, 0.3609, 0.8863]]}, "definitions": "The barrier for holes is the channel's valence edge less the insulator's, and that for electrons is the insulator's conduction edge less the channel's. By our own rule, the glass's valence edge passes over one filled level for every 20 anions, which in oxides usually puts it 0.2 to 0.7 eV under the highest, and with nitrogen can put it further. Its conduction edge passes over up to as many empty levels that are spread over fewer than ten atoms.", "run_times": ["r²SCAN and HSE06 on the channel in our DFT code, 2 runs (3 to 12 atoms): 22 to 28 s each on 16 vCPUs (AMD EPYC, Intel Xeon).", "melt, quench and vibrations of the glass with PET-MAD, 6 runs (104 atoms): 1,314 to 2,002 s each on 4 vCPUs (AMD EPYC, Intel Xeon).", "r²SCAN relaxation of the glass in our DFT code, 6 runs (104 atoms): 103 to 409 s each on 16 vCPUs (AMD EPYC, Intel Xeon).", "levels of the glass in our DFT code, once with HSE06 and twice with dielectric-dependent PBE0, 6 runs (104 atoms): 169 to 601 s each on 16 vCPUs (AMD EPYC, Intel Xeon).", "melt and quench of the film with PET-MAD, 16 runs (130 atoms): 887 to 4,078 s each on 4 vCPUs (AMD EPYC, Intel Xeon).", "relaxation of the sheet on the film with PET-MAD and D3, 16 runs (166 atoms): 434 to 767 s each on 4 vCPUs (AMD EPYC).", "r²SCAN+rVV10 relaxation of the stack in our DFT code, 16 runs (166 atoms): 81 to 273 s each on 16 vCPUs (AMD EPYC, Intel Xeon)."]}